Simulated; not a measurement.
{"formula": "CrPSe3", "space_group": "Pnma", "property": "magnetic ordering temperature, exchange couplings and magnons", "method": {"name": "r²SCAN+rVV10 fit to collinear orders' energies, with a classical Monte Carlo", "program": "The DFT code and UppASD 6.0.2", "known_error": "On insulators in our tests, it came within a quarter of the measured ordering temperature for 8 of 17, and was mostly too high."}, "notes": ["The couplings are from the energies of collinear orders, with the relaxed crystal held. 12 runs were made, in cells of up to 40 atoms. The k-meshes have 24 to 48 points.", "The Curie–Weiss temperature is much rougher than an ordering temperature, and can have the wrong sign where couplings compete.", "A coupling's neighbours are the number of such pairs that an atom of its first site has, on average.", "With the same couplings, quantum spins S would have mean-field and Curie–Weiss temperatures (S + 1)/S times as large as these classical ones.", "For Cr, Mn, Fe and Ni, r²SCAN's couplings are about 1.2 to 2.2 times too strong (judging by Alaei et al., arXiv:2504.15764). Classical spins order too low, which partly hides that in the temperature.", "The remaining notes are on the crystal's structure and ground state.", "r²SCAN+rVV10 can choose the wrong magnetic order, or give one to a crystal that really has none."], "caution": "Some of these results are doubtful; see the notes after them.", "values": {"curie_temperature_K": null, "mean_field_temperature_K": 204, "curie_weiss_temperature_K": 204, "model_keeps_the_order": true, "magnon_bandwidth_meV": 54, "mean_spins_with_what_they_induce_μB": {"Cr": 3.0}, "chief_couplings": [{"pair": "Cr–Cr", "distance_Å": 3.54, "neighbours": 2, "J_meV": 14.2}, {"pair": "Cr–Cr", "distance_Å": 3.58, "neighbours": 2, "J_meV": 12.2}]}, "structure": {"cell": {"a": 9.393, "b": 3.582, "c": 13.28}, "sites": [["Cr", "4c", 0.1508, 0.25, 0.0432], ["P", "4c", 0.0636, 0.25, 0.6407], ["Se", "4c", 0.0039, 0.25, 0.8879], ["Se", "4c", 0.1696, 0.25, 0.4839], ["Se", "4c", 0.2941, 0.25, 0.2067]], "relaxed_in": "r²SCAN+rVV10", "starting_structure": "a guess, made by putting other elements into another crystal's structure, and relaxing or resizing it with learned potentials"}, "ground_state": {"method": "r²SCAN+rVV10", "program": "dft", "energy_above_hull_meV_per_atom": 58, "magnetic_order": "ferromagnetic"}, "notes_on_the_results": {"notes": ["They are fitted to E = −Σ J e·e over pairs of unit vectors, so a positive J favours parallel spins. There are 5 couplings, out to 7.2 Å, which take in those of longer bonds. Of the couplings, 3 are too small to tell from none, and taken as none. The fit has no separate term for 2 bonds within that reach, the shortest at 6.18 Å, so their couplings are either missing or taken in by others. The model lacks a coupling between spins two steps apart along a row of neighbours, at 7.2 Å, which no order in a merely doubled cell can show. The fit misses the energies by 2.4 meV per spin, where those energies span 43 meV per spin. So large a misfit could hide weak couplings that matter, so the results are rough.", "All of one atom's couplings add up to: Cr +52.7 meV.", "In the model this order is stable against every small turn, so no spiral, canting or other order lies lower. But the coupling that the model lacks, two steps along a row, can turn such an order into a spiral, and usually lowers the ordering temperature. So a spiral isn't ruled out for the crystal.", "In a classical Monte Carlo (UppASD) it orders at 7.1 K, against 204 K in mean field. Its couplings of over a twentieth of the strongest join the spins only into chains. The Monte Carlo's figure then rests on what little holds the order together, and on the shape of the sample that was simulated, so it isn't given as a value. Whether and where the real crystal orders would also depend on quantum fluctuations and on the anisotropy, which is left out.", "The magnons are from linear spin-wave theory without anisotropy, and some spins twist almost freely, at least in one direction, so no stiffness is given for the long waves.", "The remaining notes are on the crystal's structure and ground state.", "Calculated moments can open a gap as narrow as this crystal's in one that is really a metal, as r²SCAN's do in TaSe₂, though a real gap may also be wider."]}, "run_times": {"this_property": ["r²SCAN+rVV10 single point, 12 runs (spin-polarised): from 11 s to 43 s (both of those: 20 atoms, 48 k-points) on 16 vCPUs, summing to 3.9 min.", "UppASD, classical Heisenberg Monte Carlo temperature scan with the model's ground state and spin waves (4 spins and 8 couplings per cell, supercells of some thousands of spins): 21 s on 16 vCPUs (AMD EPYC).", "Together these used 67 vCPU-minutes."]}}